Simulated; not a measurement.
{"formula": "Sc6NiSn2", "space_group": "P-62m", "property": "plasma frequency and Fermi velocity", "method": {"name": "r²SCAN", "program": "The DFT code and BoltzTraP2 26.3.1", "known_error": "In our tests on 28 metals, its plasma frequencies missed the measured ones by 13% in the median and were mostly too high, most of all in the magnets Fe and FeSn, at 1.7 and 2.6 times the measured."}, "notes": ["BoltzTraP2 interpolated the bands from 120 irreducible k-points. The sums over the Fermi surface are at 300 K, without spin–orbit coupling. The plasma frequency is Drude's, unscreened. All electrons are taken to have one mean free path λ, which isn't calculated. Correlations that make electrons heavier are left out.", "These are the figures of the magnetic order that is given, and can change much with that order.", "The remaining notes are on the crystal's structure and ground state.", "r²SCAN can give a metal moments that are too large, or that the real one lacks, and can choose the wrong order."], "caution": "Some of these results are doubtful; see the notes after them.", "values": {"plasma_frequency_eV": 3.09, "rms_fermi_velocity_1e5_m_per_s": 3.48, "resistivity_times_mean_free_path_1e-16_ohm_m2": 19.5, "lowest_plasma_frequency_eV": 1.47, "highest_plasma_frequency_eV": 4.93, "resistivity_times_mean_free_path_along_best_axis_1e-16_ohm_m2": 8.14, "resistivity_times_mean_free_path_along_worst_axis_1e-16_ohm_m2": 65.4, "spin_polarisation_of_current_percent": 30}, "structure": {"cell": {"a": 7.977, "c": 3.597}, "sites": [["Sc", "3f", 0.3949, 0, 0], ["Sc", "3g", 0.7622, 0, 0.5], ["Ni", "1a", 0, 0, 0], ["Sn", "2d", "1/3", "2/3", 0.5]], "relaxed_in": "r²SCAN", "starting_structure": "a calculated one from the Alexandria database"}, "ground_state": {"method": "r²SCAN", "program": "dft", "energy_above_hull_meV_per_atom": 15, "magnetic_order": "ferromagnetic"}, "notes_on_the_results": {"notes": ["The plasma frequency is 1.47 eV in the ab plane and 4.93 along c, with a root mean square of 3.09.", "The resistivity times λ is 65.4 × 10⁻¹⁶ Ω m² in the ab plane and 8.14 along c, with a harmonic mean of 19.5.", "The mean plasma frequency is 2.49 eV for the majority spin and 1.83 eV for the minority spin, which add in squares. In these sums the two spins have 0.47 and 0.19 states per eV and atom, with root-mean-square velocities of 3.33 and 3.82 × 10⁵ m/s. With one relaxation time, the current's spin polarisation is 30%, in favour of the majority spin.", "Its free electrons move almost only along one direction. Such a metal often opens a gap by a Peierls distortion, which needs a larger cell or less symmetry than the relaxation allows."]}, "run_times": {"this_property": ["r²SCAN single point with band energies, 3 runs (9 atoms, 504 k-points, spin-polarised): from 23 s (bands at 49 k-points) to 49 s (bands at 320 k-points) on 16 vCPUs (AMD EPYC), summing to 1.8 min.", "BoltzTraP2, band interpolation and Boltzmann transport, 2 runs (9 atoms): 8 s (15 bands, 49 irreducible k-points) and 8 s (16 bands, 120 irreducible k-points) on 4 vCPUs (Intel Xeon).", "Together these used 29 vCPU-minutes."]}}